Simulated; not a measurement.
{"formula": "Pd3Pt5", "space_group": "P4/mmm", "property": "relaxed structure and formation energy", "method": {"name": "r²SCAN", "program": "dft", "known_error": "On alloys and other crystals with few anions or none in our tests, it missed measured formation enthalpies by 0.05 eV per atom and volumes by 1.5% on average. Its competing phases and elements may have used any of our builds. Put on one zero, their energies agreed within 0.13 meV per atom in nine of ten, but about one magnetic run in fifty ended in another state."}, "notes": ["A learned potential took the relaxation's first steps, and DFT finished it. No distortion of lower symmetry was looked for, except any that an order of spins or orbitals brings, so the crystal may be unstable against one.", "The hull is built from a list of measured and predicted phases of these elements, in the same method. Most of those were relaxed by a learned potential and then loosely by DFT, which in a few left the potential's cell as it was.", "In our tests the cohesive energies of 22 transition metals missed by 0.4 eV per atom on average, and a compound carries its elements' errors in proportion.", "The states at the Fermi level are averaged over about 0.1 eV.", "A label such as Pd1 counts that element's sites, in the structure's order.", "The formation energy is relative to fcc Pd (ferromagnetic in r²SCAN, unlike the real metal; the moments lower that metal by about 10 meV per Pd atom) and fcc Pt.", "The calculation leaves out spin–orbit coupling, which is strong on Pt, and can change or remove the moments, and with them the order and any gap."], "caution": "Some of these results are doubtful; see the notes after them.", "values": {"formation_energy_eV_per_atom": -0.023, "energy_above_hull_meV_per_atom": 13, "cohesive_energy_eV_per_atom": 5.11, "band_gap_eV": 0.0, "states_at_fermi_level_per_eV_per_atom": 1.6, "unenhanced_sommerfeld_coefficient_mJ_per_K2_per_mol_of_atoms": 3.77, "density_g_per_cm3": 17.75, "volume_Å3_per_atom": 15.14, "magnetic_order": "ferromagnetic", "kind_of_order_is_decided_in_this_method": false, "net_moment_μB_per_formula_unit": 2.43, "dimensions_of_bonding": 3, "is_polar": false, "nearest_neighbours_Å": {"Pd–Pd": 2.77, "Pt–Pt": 2.77}, "neighbours": {"Pd1": "4 Pd at 2.77 Å and 8 Pt at 2.78 Å [cuboctahedron]", "Pd2": "4 Pd at 2.77 Å and 8 Pt at 2.78 Å [cuboctahedron]", "Pt1": "4 Pt at 2.77 Å and 8 Pd at 2.78 Å [cuboctahedron]", "Pt2": "8 Pt (4 at 2.77 and 4 at 2.79 Å) and 4 Pd at 2.78 Å [cuboctahedron]", "Pt3": "8 Pt (4 at 2.77 and 4 at 2.79 Å) and 4 Pd at 2.78 Å [cuboctahedron]"}, "lowest_mixture_of_other_formulas": [{"formula": "PdPt3", "space_group": "Cmmm", "share_of_atoms": 0.5, "formation_energy_eV_per_atom": -0.03, "structure_is_from": "Alexandria"}, {"formula": "PdPt", "space_group": "R-3m", "share_of_atoms": 0.5, "formation_energy_eV_per_atom": -0.04, "structure_is_from": "the Materials Project"}], "energy_above_that_mixture_meV_per_atom": 11}, "structure": {"cell": {"a": 2.771, "c": 15.78}, "sites": [["Pd", "1a", 0, 0, 0], ["Pd", "2h", 0.5, 0.5, 0.3753], ["Pt", "1b", 0, 0, 0.5], ["Pt", "2g", 0, 0, 0.2506], ["Pt", "2h", 0.5, 0.5, 0.1249]], "relaxed_in": "r²SCAN", "before_relaxation": {"source": "a calculated one from the Alexandria database", "space_group": "P4/mmm", "cell": {"a": 2.792, "c": 15.898}, "sites": [["Pd", "1a", 0, 0, 0], ["Pd", "2h", 0.5, 0.5, 0.3753], ["Pt", "1b", 0, 0, 0.5], ["Pt", "2g", 0, 0, 0.2505], ["Pt", "2h", 0.5, 0.5, 0.1248]]}}, "notes_on_the_results": {"notes": ["The crystal lies 13 meV per atom above another structure of this formula, one from Alexandria in space group R-3m. That structure has a formation energy of −0.036 eV per atom and 15.1 Å³ per atom, and is listed with 8 atoms in its primitive cell. On its own mesh of k-points, that structure's gap is zero in r²SCAN.", "The relaxed crystal is itself among the listed phases, one from Alexandria.", "The magnetic order is undecided, since the lowest states are too close to rank with confidence. DFT often gives a metal weak moments that the real one lacks, so this one's may not be real.", "Its bands and formation energy have no values with spin–orbit coupling, since the further runs for that didn't find the crystal's magnetic state again. Those runs have no gap, with the coupling or without it."]}, "run_times": {"relaxation_and_ground_state": ["The learned potential PET-MAD, first guess at the structure, which DFT may not use (8 atoms): 15 s on 4 vCPUs (Intel Xeon).", "r²SCAN single point, 13 runs (8 atoms): from 10 s (64 k-points, spin-polarised) to 46 s (784 k-points, spin-polarised) on 4 vCPUs (AMD EPYC), summing to 5.1 min.", "r²SCAN relaxation, 4 runs (8 atoms): from 13 s (784 k-points, 5 steps) to 19 s (507 k-points, spin-polarised, 5 steps) on 16 vCPUs (AMD EPYC), summing to 66 s.", "r²SCAN single point with band energies (8 atoms, 784 k-points, bands at 198 k-points, spin-polarised): 19 s on 16 vCPUs (AMD EPYC).", "r²SCAN single point with density of states, 2 runs (8 atoms, 162 k-points, 1,296-point k-mesh for the density of states, spin-polarised): 15 to 18 s each on 16 vCPUs (AMD EPYC).", "r²SCAN+SOC single point with density of states (8 atoms, 162 k-points, 1,296-point k-mesh for the density of states): 31 s on 16 vCPUs (AMD EPYC).", "Together these used 61 vCPU-minutes."]}}